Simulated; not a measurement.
{"formula": "TlInS2", "space_group": "P6_3/mmc", "property": "Seebeck coefficient against doping and temperature", "of": {"carriers": "electrons"}, "method": {"name": "Boltzmann equation at a constant relaxation time, on HSE06's bands with spin–orbit coupling, as our own script fitted them to its levels and r²SCAN's", "program": "The DFT code and BoltzTraP2 26.3.1", "known_error": "In our tests on 16 doped crystals with gaps under 1 eV in r²SCAN, it missed 66 measured coefficients by 20 μV/K in the median, and nine in ten by under 70. Our checks add no k-points between the lines that a note describes, so a value can occasionally be off by several times what they show, above all where many bands cross near an edge, as in a supercell."}, "notes": ["Each mass is that of one parabolic band with as many electrons and the same conductivity or Seebeck coefficient. Those are of the electrons alone, and count the undoped crystal's own among them.", "The values without an axis are for grains of all orientations side by side.", "While one sign of carrier conducts, the coefficient depends on how the relaxation time changes with energy, and not on its length. The second set of values has scattering in proportion to the density of states, which in doped crystals missed measurements by more, nearly always falling short, and sometimes had the wrong sign.", "Doping only moves the Fermi level in the static crystal's bands, which is crude at 10²¹ per cm³. Phonon drag and polarons are left out, and whether the crystal can be so doped or so heated isn't calculated.", "The remaining notes are on the crystal's structure and ground state.", "The measured crystal that matches it was made under high pressure, and may be only metastable at normal pressure.", "With spin–orbit coupling a gap in r²SCAN is usually too narrow, so it needn't be nearer the real one than the gap without."], "caution": "Some of these results are doubtful; see the notes after them.", "structure": {"cell": {"a": 3.862, "c": 14.964}, "sites": [["Tl", "2c", "1/3", "2/3", 0.25], ["In", "2a", 0, 0, 0], ["S", "4f", "1/3", "2/3", 0.5961]], "relaxed_in": "r²SCAN", "starting_structure": "a measured one from the Crystallography Open Database"}, "values": {"net_doping_per_cm3": [1e+18, 1e+19, 1e+20, 1e+21], "seebeck_coefficient_microvolt_per_K": {"300 K": [-409, -218, -71, null], "600 K": [-499, -303, -127, null], "900 K": [-426, -353, -170, null]}, "seebeck_coefficient_with_scattering_by_density_of_states_microvolt_per_K": {"300 K": [-363, -176, -44, null], "600 K": [-450, -255, -86, null], "900 K": [-434, -302, -121, null]}, "seebeck_coefficient_by_axis_microvolt_per_K": {"a": {"300 K": [-410, -220, -74, null], "600 K": [-504, -308, -134, null], "900 K": [-512, -362, -178, null]}, "c": {"300 K": [-406, -215, -65, null], "600 K": [-486, -291, -107, null], "900 K": [-235, -329, -144, null]}}, "conductivity_over_relaxation_time_1e18_per_ohm_m_s": {"300 K": [0.084, 0.84, 8.0, null], "600 K": [0.081, 0.8, 7.6, null], "900 K": [0.096, 0.76, 7.2, null]}, "conductivity_over_relaxation_time_by_axis_1e18_per_ohm_m_s": {"a": {"300 K": [0.088, 0.88, 8.6, null], "600 K": [0.087, 0.86, 8.4, null], "900 K": [0.099, 0.84, 8.2, null]}, "c": {"300 K": [0.076, 0.75, 6.7, null], "600 K": [0.069, 0.68, 6.0, null], "900 K": [0.089, 0.6, 5.3, null]}}, "undoped_seebeck_coefficient_microvolt_per_K": {"600 K": -71, "900 K": -62}, "undoped_seebeck_coefficient_with_scattering_by_density_of_states_microvolt_per_K": {"600 K": -362, "900 K": -248}, "undoped_seebeck_coefficient_by_axis_microvolt_per_K": {"a": {"600 K": -574, "900 K": -395}, "c": {"600 K": 378, "900 K": 280}}, "undoped_conductivity_over_relaxation_time_1e18_per_ohm_m_s": {"600 K": 0.0023, "900 K": 0.055}, "undoped_conductivity_over_relaxation_time_by_axis_1e18_per_ohm_m_s": {"a": {"600 K": 0.0016, "900 K": 0.041}, "c": {"600 K": 0.0036, "900 K": 0.081}}, "undoped_carriers_of_each_sign_per_cm3": {"600 K": 1.6e+16, "900 K": 4e+17}, "fermi_level_above_the_conduction_band_bottom_eV": {"300 K": [-0.06, 0.01, 0.14, null], "600 K": [-0.17, -0.05, 0.13, null], "900 K": [-0.3, -0.12, 0.1, null]}, "conductivity_mass_in_electron_masses": {"300 K": [0.33, 0.34, 0.35, null], "600 K": [0.35, 0.35, 0.37, null], "900 K": [0.37, 0.37, 0.39, null]}, "seebeck_mass_in_electron_masses": {"300 K": [0.52, 0.52, 0.53, null], "600 K": [0.52, 0.52, 0.52, null], "900 K": [0.53, 0.53, 0.53, null]}, "highest_power_factor_over_relaxation_time_1e10_W_per_m_K2_s": {"300 K": 4.7, "600 K": 12, "900 K": 27}, "doping_at_that_power_factor_per_cm3": {"300 K": 3e+19, "600 K": 8e+19, "900 K": 8e+20}, "seebeck_coefficient_at_that_power_factor_microvolt_per_K": {"300 K": -132, "600 K": -142, "900 K": -77}, "with_a_coefficient_of_at_least_100_microvolt_per_K": {"highest_power_factor_over_relaxation_time_1e10_W_per_m_K2_s": {"900 K": 21}, "doping_at_that_power_factor_per_cm3": {"900 K": 1e+20}, "seebeck_coefficient_at_that_power_factor_microvolt_per_K": {"900 K": -146}}, "gap_of_these_bands_eV": 0.82}, "ground_state": {"method": "r²SCAN", "program": "dft", "energy_above_hull_meV_per_atom": 0, "magnetic_order": "none"}, "notes_on_the_results": {"notes": ["The bands are r²SCAN's, corrected by a fit to HSE06's own levels at 40 k-points. Near the edges the fit misses a point that is left out of it by about 1 meV, on average.", "The bands have a gap of 0.82 eV, against a gap of 0.54 eV in r²SCAN with spin–orbit coupling.", "The sums count the calculated bands' states within 1.2 eV of the band edges, with BoltzTraP2's limit on the Fermi function's argument (fd._FD_XMAX) set to 60. For the second set, our script finds the mean squared velocity at each energy in bins of 0.005 meV, on up to eight randomly shifted k-meshes.", "BoltzTraP2 interpolated the bands from 242 k-points that symmetry leaves distinct, and misses further points near the edges by about 1 meV. The crystal's lattice planes lie up to 15.0 Å apart, so each k-point near a band edge was put on a line of 12 across the zone, at right angles to those planes. As a check, the sums were repeated with lines of half as many, and with a Fourier series that is smoother from one line to the next, each time with other random shifts. That changes the given tables of Seebeck coefficients and conductivities by 5% or less, with a coefficient's size taken as at least 86 μV/K and at most 500.", "The undoped crystal's own electrons and holes change the coefficient by 10 μV/K or more up to 10¹⁸ per cm³ at 900 K, and the second set's often at heavier doping and lower temperature too. Those values hang on the gap, and on giving electrons and holes the same relaxation time.", "The undoped values hang on the gap, and the coefficient above all on the assumption that electrons and holes have the same relaxation time. At 600 K they hold only for a perfect crystal, since a real one's defects can outnumber so few carriers. At 300 K so few carriers cross the gap that they aren't given.", "A null Seebeck coefficient at one doping is where the Fermi level would lie over 0.5 eV beyond the gap, which wasn't calculated.", "The highest power factor is sought among the dopings of 10¹⁷ to 10²¹ per cm³ that give the coefficient the carriers' own sign, and leave the Fermi level within 0.5 eV of the gap. At 900 K it is still rising at one of those limits. At 900 K its coefficient is under 100 μV/K in size, so the carriers' own conduction of heat would leave a poor thermoelectric.", "The remaining notes are on the crystal's structure and ground state.", "Without spin–orbit coupling, a narrow gap in r²SCAN of a compound of Sb, Te, Hg or Tl can be too wide as well as too narrow."]}, "run_times": {"this_property": ["r²SCAN+SOC single point with band energies, 4 runs (8 atoms, 128 k-points): from 5 s (bands at 10 k-points) to 11 s (bands at 69 k-points) on 16 vCPUs (AMD EPYC), summing to 31 s.", "r²SCAN+SOC single point with band energies, 2 runs (8 atoms, 128 k-points): 28 s (bands at 5 k-points) and 30 s (bands at 7 k-points) on 4 vCPUs (Intel Xeon).", "Gaussian-process model of a hybrid's correction to the bands, 3 runs: 1 s each on 4 vCPUs (Intel Xeon), summing to 3 s.", "HSE06+SOC single point with band energies, 2 runs (8 atoms, 50 k-points, light settings): 57 s (bands at 12 k-points) and 1.8 min (bands at 18 k-points) on 16 vCPUs (AMD EPYC).", "r²SCAN+SOC single point with band energies (8 atoms, 128 k-points, bands at 149 k-points): 42 s on 16 vCPUs (Intel Xeon).", "BoltzTraP2, band interpolation and Boltzmann transport, 3 runs (8 atoms, 8 bands): from 11 s (242 irreducible k-points) to 13 s (188 irreducible k-points) on 4 vCPUs (AMD EPYC), summing to 37 s.", "Together these used 70 vCPU-minutes."]}}